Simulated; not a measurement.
{"formula": "Sb4O2S3", "space_group": "P-1", "property": "Mössbauer parameters", "of": {"nucleus": "121Sb"}, "method": {"name": "r²SCAN+rVV10", "program": "dft", "known_error": "In our tests its isomer shifts missed 16 measured ones by 0.5 mm/s on average, and its quadrupole couplings missed 83 measured ones of various elements, three of them Sb's, by 10% in the median."}, "notes": ["The parameters are for atoms at rest. Velocities are for the γ ray of 37.13 keV. The coupling is eQVzz, for the ground level's tabulated quadrupole moment Q of −543 mb (Stone, IAEA, INDC(NDS)-0833, 2021). A site's number counts its element's sites in the structure's order.", "The isomer shift is against InSb, from the density at the nucleus by a straight line that is fitted to the measured shifts of 16 sites. In our tests that line put InSb itself at +0.47 mm/s, and not at zero. How well it ranks similar crystals hasn't been tested.", "Spin–orbit coupling is left out, which can move the gradients at and beside Sb. In our tests it moved some heavy elements' by next to nothing, and Bi's in Bi₂Se₃ by over half.", "The remaining notes are on the crystal's structure and ground state.", "Without spin–orbit coupling, a narrow gap in r²SCAN+rVV10 of a compound of Sb, Te, Hg or Tl can be too wide as well as too narrow."], "values": {"sites": {"Sb1": {"isomer_shift_mm_per_s": -4.29, "quadrupole_coupling_mm_per_s": 13.52, "Vzz_1e21_V_per_m2": -30.8, "asymmetry": 0.59, "Vzz_axis": "at 73° to its shortest bond (to S)"}, "Sb2": {"isomer_shift_mm_per_s": -4.43, "quadrupole_coupling_mm_per_s": 13.94, "Vzz_1e21_V_per_m2": -31.8, "asymmetry": 0.6, "Vzz_axis": "at 48° to its shortest bond (to O)"}, "Sb3": {"isomer_shift_mm_per_s": -4.3, "quadrupole_coupling_mm_per_s": 13.2, "Vzz_1e21_V_per_m2": -30.1, "asymmetry": 0.42, "Vzz_axis": "at 43° to its shortest bond (to O)"}, "Sb4": {"isomer_shift_mm_per_s": -3.69, "quadrupole_coupling_mm_per_s": 15.65, "Vzz_1e21_V_per_m2": -35.7, "asymmetry": 0.59, "Vzz_axis": "at 76° to its shortest bond (to S)"}}, "mean_isomer_shift_mm_per_s": -4.18}, "structure": {"cell": {"a": 5.705, "b": 6.989, "c": 11.256, "alpha": 79.12, "beta": 77.74, "gamma": 84.71}, "sites": [["Sb", "2i", 0.1601, 0.4184, 0.1872], ["Sb", "2i", 0.1355, 0.1336, 0.6181], ["Sb", "2i", 0.2838, 0.6651, 0.5367], ["Sb", "2i", 0.3114, 0.2393, 0.9628], ["O", "2i", 0.1081, 0.6478, 0.4056], ["O", "2i", 0.3772, 0.3624, 0.5642], ["S", "2i", 0.0868, 0.7647, 0.0932], ["S", "2i", 0.2748, 0.0618, 0.4038], ["S", "2i", 0.4075, 0.5513, 0.824]], "relaxed_in": "r²SCAN+rVV10", "starting_structure": "a calculated one from the Alexandria database"}, "ground_state": {"method": "r²SCAN+rVV10", "program": "dft", "energy_above_hull_meV_per_atom": 100, "magnetic_order": "none"}, "notes_on_the_results": {"notes": ["By Löwdin's projections, Sb1's valence shell holds 1.81 s and 2.62 p electrons, of which the p orbital along the axis of Vzz holds 1.09 electrons, and the two across it 0.76 each on average; Sb2's valence shell holds 1.76 s and 2.13 p electrons, of which the p orbital along the axis of Vzz holds 0.90 electrons, and the two across it 0.61 each on average; Sb4's valence shell holds 1.81 s and 2.70 p electrons, of which the p orbital along the axis of Vzz holds 1.17 electrons, and the two across it 0.77 each on average. These counts move charge from anions to cations, so they compare only between sites with like neighbours, and to about 0.03 electron. In our tests such counts followed large changes of a gradient, but not always those of about 10%. In a few test crystals an s electron was worth about −19 mm/s of shift, and a p electron +1."]}, "run_times": {"this_property": ["r²SCAN+rVV10 single point with electric field gradients (18 atoms, 108 k-points): 19 s on 16 vCPUs (AMD EPYC).", "r²SCAN+rVV10 single point (18 atoms, 108 k-points): 24 s on 16 vCPUs (AMD EPYC).", "Together these used 11 vCPU-minutes."]}}